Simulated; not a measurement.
{"formula": "BaTiGe3O9", "space_group": "P-6c2", "property": "refractive index and optical absorption", "method": {"name": "r²SCAN by independent particles, moved to HSE06's gap, without excitons, local fields, phonons or spin–orbit coupling", "program": "dft", "known_error": "In our tests on 54 crystals with direct gaps over 1.2 eV, it missed the refractive index measured below the gap by 3% on average, while Abbe numbers were about a quarter too high, and absorption near the edge was often only half the measured."}, "notes": ["The onsets share the error of HSE06's gap. In our tests on 35 oxides of early transition metals to which it gave over 4 eV, HSE06's gap was always wider than the measured one, mostly an edge of absorption, by 1.0 eV on average.", "The remaining notes are on the crystal's structure and ground state.", "In a wide-gap oxide of Ti, V, Nb, Ta, Mo or W, the gap in r²SCAN is typically 0 to 15% below the measured edge of absorption, by our tests."], "values": {"refractive_index_at_long_wavelengths": 1.79, "electronic_permittivity": 3.21, "refractive_index_at_589_nm": 1.82, "refractive_index_at_589_nm_by_polarisation": {"across c": 1.81, "along c": 1.85}, "birefringence_at_long_wavelengths": 0.031, "birefringence_at_589_nm": 0.037, "abbe_number": 36, "onset_of_direct_absorption_at_1_per_μm_eV": 5.13, "onset_above_band_gap_eV": 0.11, "onset_of_direct_absorption_at_10_per_μm_eV": 5.36, "direct_absorption_at_589_nm_per_μm": 0, "efficiency_of_an_ideal_solar_cell_0.5_μm_thick_by_direct_absorption_percent": 0.0}, "measured": ["Measured on BaTiGe3O9 (hexagonal, benitoite-like superstructure): refractive index 1.838 (single crystal, at 589 nm, in the basal plane, 298 K, quenched).", "Measured on BaTiGe3O9 (hexagonal, benitoite-like superstructure): refractive index 1.886 (single crystal, at 589 nm, along c, 298 K, quenched)."], "structure": {"cell": {"a": 6.825, "c": 10.201}, "sites": [["Ba", "2a", 0, 0, 0], ["Ti", "2c", "1/3", "2/3", 0], ["Ge", "6k", 0.4448, 0.0329, 0.25], ["O", "6k", 0.3929, 0.2634, 0.25], ["O", "12l", 0.1088, 0.4199, 0.1078]], "relaxed_in": "r²SCAN", "starting_structure": "a calculated one from the Materials Project"}, "ground_state": {"method": "r²SCAN", "program": "dft", "energy_above_hull_meV_per_atom": 19, "magnetic_order": "none"}, "notes_on_the_results": {"notes": ["Every transition is moved up by 1.34 eV, which makes the least direct gap 5.12 eV, as in HSE06. The band gap in HSE06 is 5.02 eV, and without phonons nothing is absorbed between the two.", "The transition across r²SCAN's least direct gap, at K, is weak: its Kane energy 2|p|²/m is 0.21 eV, as a mean over polarisations (0.00 across c and 0.62 along c). The first transition at that point whose mean Kane energy is 1 eV or more lies 1.03 eV higher.", "Some polarisation reaches 1 per μm at 5.12 eV, and at 5.33 eV all of them do, a spread of 0.21 eV. By axis, it is first reached at 5.33 eV across c and 5.12 eV along c.", "Up to 12 eV, the mean ε₂, smoothed, has peaks of 3.3 at 6.1 eV, 2.8 at 7.5 eV, 2.9 at 8.7 eV and 2.9 at 11.2 eV."]}, "run_times": {"this_property": ["HSE06 single point with band energies (28 atoms, 18 k-points, bands at 2 k-points): 42 s on 16 vCPUs (AMD EPYC).", "r²SCAN single point with independent-particle optics, 2 runs (28 atoms, 48 k-points): 50 s (1 k-point for the optics, 70 empty bands) and 20 min (107 empty bands) on 4 vCPUs (AMD EPYC).", "Together these used 96 vCPU-minutes."]}}